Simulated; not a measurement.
{"formula": "ZnCr2Se4", "space_group": "Fd-3m", "property": "surface energy and band edges", "of": {"face": "(1 1 0)", "terminations": ["half a plane of Se, with Cr at 0.14 Å beneath it as cut", "half a plane of Se, with ZnCrSe2 at 1.72 Å beneath it as cut"]}, "method": {"name": "r²SCAN on a slab, with HSE06 for the band edges that are marked so", "program": "dft"}, "notes": ["Those differ slightly, which adds to the error of any difference between the runs, and can by itself fail a check.", "The cut leaves half of one plane on each side, and a face that ends in a whole plane can have very different values.", "The cut breaks 8.9 Cr–Se (2.54 Å) and 3.8 Zn–Se (2.45 Å) bonds per nm², for the two new faces together.", "The slab's two sides differ, so its energy and stress are their means, and any pair of numbers is in the order of the terminations.", "The slab is bare and stoichiometric. A learned potential (PET-OMat) chose its cut and starting positions, from which r²SCAN relaxed it, with its middle held.", "The remaining notes are on the crystal's structure and ground state.", "r²SCAN can choose the wrong magnetic order, or give one to a crystal that really has none."], "caution": "Some of these results are doubtful; see the notes after them.", "structure": {"origin_choice": 2, "cell": {"a": 10.536}, "sites": [["Zn", "8a", 0.125, 0.125, 0.125], ["Cr", "16d", 0.5, 0.5, 0.5], ["Se", "32e", 0.2594, 0.2594, 0.2594]], "relaxed_in": "r²SCAN", "starting_structure": "a calculated one from the Materials Project", "slab": {"atoms": 70, "thickness_A": 18.6, "surface_cell": {"a": 7.45, "b": 10.54, "gamma": 90.0}}}, "values": {"mean_surface_energy_J_per_m2": null, "ionisation_energy_eV": null, "electron_affinity_eV": null}, "ground_state": {"method": "r²SCAN", "program": "dft", "energy_above_hull_meV_per_atom": 0, "magnetic_order": "ferromagnetic"}, "notes_on_the_results": {"notes": ["The slab, or the cell that it's set against, may not have kept the crystal's state of spins and orbitals, since the slab has under a quarter of that cell's gap. So its figures are unreliable, and none is given as a value.", "The remaining notes are on the crystal's structure and ground state.", "The gap depends on the magnetic order: on the k-points of the final runs in r²SCAN, an order with opposed spins at +9.0 meV per Cr has a gap about 0.4 eV wider than the given order's.", "Without a U, the gap in r²SCAN of a compound with moments on an open d shell can be several times too narrow."], "on_the_method": {"known_error": "None applies, since it gives no value."}}, "run_times": {"this_property": ["The learned potential PET-OMat, first guess at the structure, which DFT may not use (14 atoms): 10 s on 4 vCPUs (AMD EPYC).", "The learned potential PET-OMat, screening and relaxations of candidate slabs, 4 runs: from 62 s (at most 96 atoms, 1 face) to 3.3 min (at most 96 atoms, 7 faces) on 16 vCPUs, summing to 7.3 min.", "r²SCAN single point, 24 runs (spin-polarised): from 34 s (28 atoms, 56 k-points) to 11 min (70 atoms, 48 k-points, cell with vacuum) on 16 vCPUs (AMD EPYC), summing to 84 min.", "r²SCAN single point, 3 runs (14 atoms, spin-polarised): from 58 s (96 k-points) to 90 s (120 k-points) on 4 vCPUs (AMD EPYC), summing to 3.5 min.", "r²SCAN single point (84 atoms, 32 k-points, spin-polarised, cell with vacuum): 9.4 min on 32 vCPUs (AMD EPYC).", "r²SCAN relaxation in a fixed cell, 8 runs (spin-polarised, cell with vacuum): from 1.8 min (56 atoms, 15 k-points, 2 steps) to 7.1 min (70 atoms, 20 k-points, 5 steps) on 16 vCPUs (AMD EPYC), summing to 30 min.", "r²SCAN single point with band energies (84 atoms, 8 k-points, bands at 14 k-points, spin-polarised, cell with vacuum): 10 min on 16 vCPUs (AMD EPYC).", "r²SCAN single point with band energies, 2 runs (14 atoms, bands at 1 k-point, spin-polarised): 14 s (3×3×3 k-mesh) and 20 s (4×4×4 k-mesh) on 4 vCPUs (AMD EPYC).", "HSE06 single point with band energies (14 atoms, 3×3×3 k-mesh, bands at 4 k-points, spin-polarised): 37 s on 16 vCPUs (AMD EPYC).", "PBEsol+U single point, 6 runs (14 atoms, 2×2×2 k-mesh, spin-polarised): 7 to 12 s each on 4 vCPUs (AMD EPYC), summing to 57 s.", "PBEsol+U search for the lowest filling of the orbitals (14 atoms, 2×2×2 k-mesh, spin-polarised, light settings): 6 s on 4 vCPUs (AMD EPYC).", "HSE06 single point with band energies (14 atoms, 3×3×3 k-mesh, bands at 4 k-points, spin-polarised): 2.4 min on 16 vCPUs (AMD EPYC).", "HSE06 single point, out of memory (56 atoms, 6 k-points, spin-polarised, cell with vacuum): 41 s on 32 vCPUs (AMD EPYC).", "HSE06 single point, unfinished (56 atoms, 6 k-points, spin-polarised, cell with vacuum): 5.0 h on 32 vCPUs (AMD EPYC).", "HSE06 single point (42 atoms, 6 k-points, spin-polarised, cell with vacuum): 76 min on 32 vCPUs (AMD EPYC).", "Together these used 242 vCPU-hours.", "These runs were for 6 cuts of its faces together."]}}